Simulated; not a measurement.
{"formula": "CsCuHgSe2", "space_group": "Cmme", "property": "orbital make-up of the electronic states", "method": {"name": "r²SCAN+rVV10, with Löwdin's projections of the states", "program": "our DFT code", "known_error": "In our tests on 61 crystals, our DFT code and VASP agreed within 0.05 eV on a centre and 1 point on a share nine times in ten, but another choice of orbitals often changes a share by 10 to 60% of itself, and typically moves a centre by 0.1 eV, or by 0.3 for an early metal's d and 0.7 for a metal's p."}, "notes": ["Our DFT code projects the states on free atoms' orbitals, made orthogonal by Löwdin's method, and our own script averages over energy, so counts and shares are approximate.", "A shell's centre is the mean energy of the middle 80% of its filled states, over all its element's atoms, and its marks are the means around their 10% and 90% points. Its count includes its share of the bonds, so a formally empty shell has one too.", "Energies are from the valence-band top, and states are counted down to −12 eV, or −17 for Cs 5p, Hg 5d and Se 4p. A shell may have gaps between its marks, so its centre is a mean and needn't be a level. Weight in a distant band can pull a mark far out, and the centre too.", "The shares of the highest filled and the lowest empty state are means over any states that are degenerate with them. Those within 0.3 eV can differ, since a flatter band nearby can outweigh that state.", "The empty d shell of Cs isn't projected on, so the other atoms' shares take in part of that weight.", "These states are calculated without spin–orbit coupling, which would split Cs 5p, Hg 5d and Se 4p.", "The remaining notes are on the crystal's structure and ground state.", "r²SCAN+rVV10 puts Cu's and Ag's filled d levels too high, so such a compound's gap is typically 0.6 to 1.1 eV too narrow, and can close."], "caution": "Some of these results are doubtful; see the notes after them.", "values": {"filled_shells": {"Cs 5p": {"electrons_per_atom": 6.0, "centre_eV": -8.62, "lower_mark_eV": -8.8, "upper_mark_eV": -8.3}, "Cu 3d": {"electrons_per_atom": 9.8, "centre_eV": -1.44, "lower_mark_eV": -2.7, "upper_mark_eV": -0.6}, "Hg 5d": {"electrons_per_atom": 10.0, "centre_eV": -6.69, "lower_mark_eV": -7.0, "upper_mark_eV": -5.7}, "Se 4p": {"electrons_per_atom": 5.0, "centre_eV": -2.37, "lower_mark_eV": -5.2, "upper_mark_eV": -0.6}}, "shares_within_0.3_eV_of_the_valence_band_top_percent": {"Se 4p": 52, "Cu 3d": 39, "Hg 5d": 3, "the rest": 6}, "shares_within_0.3_eV_of_the_conduction_band_bottom_percent": {"Se 4p": 32, "Cu 3d": 3, "the rest": 66}, "shares_of_the_highest_filled_state_percent": {"Se 4p": 47, "Cu 3d": 39, "Hg 5d": 3, "the rest": 11}, "shares_of_the_lowest_empty_state_percent": {"Se 4p": 23, "Cu 3d": 11, "the rest": 66}}, "structure": {"cell": {"a": 6.635, "b": 14.245, "c": 6.168}, "sites": [["Cs", "4g", 0, 0.25, 0.2474], ["Cu", "4c", 0, 0, 0], ["Hg", "4b", 0.25, 0, 0.5], ["Se", "8m", 0, 0.1109, 0.7398]], "relaxed_in": "r²SCAN+rVV10", "starting_structure": "a calculated one from the Alexandria database"}, "ground_state": {"method": "r²SCAN+rVV10", "program": "our DFT code", "energy_above_hull_meV_per_atom": 54, "magnetic_order": "none"}, "notes_on_the_results": {"notes": ["The highest energy at which Cs 5p holds most of the states is −8.38 eV, and the next band begins 1.00 eV above that.", "The rest of the states lies in shells that aren't named, such as most elements' outer s, or in no orbital, as between the atoms. At the conduction-band bottom it is so large that the named shells are a poor description. Most metals' empty p shells aren't projected on, so their neighbours' counts and shares take in part of that weight."]}, "run_times": {"this_property": ["Our DFT code, r²SCAN+rVV10 single point with density of states (10 atoms, 4×4×4 k-mesh, 9×9×9 k-mesh for the density of states): 48 s on 16 vCPUs (Intel Xeon)."]}}